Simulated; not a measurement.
{"formula": "AgIn5Te4Se4", "space_group": "P-42m", "property": "dielectric response", "method": {"name": "r²SCAN perturbation theory for the field, and r²SCAN+rVV10 finite displacements for the vibrations, at 0 K", "program": "dft", "known_error": "In our tests against measurements, in r²SCAN, electronic permittivities over 5, in transition metals' compounds, were typically 16% too high (12 crystals), and static ones under 20 in those compounds were 13% off (10, mostly measured at room temperature)."}, "notes": ["In our tests on crystals that have gaps under 1.5 eV and no Pb or Bi, the electronic permittivity was up to 40% off.", "The indices and the reflectance, at normal incidence, hold well below the gap and above the vibrations, and the polarisability is by Clausius and Mossotti's relation. A single permittivity is a mean over directions, and the single index and the reflectance follow from the mean electronic permittivity. The principal indices are listed lowest first, and the birefringence is their spread.", "Tensors have x along a and y in the plane of a and b, and a Born tensor is that of the atom at its site's listed position, with a row for each direction of the field. An element's sites are numbered in the structure's order.", "The listed frequencies are harmonic, at Γ and transverse, with each degenerate set given once. Stability away from Γ wasn't calculated.", "The static permittivity is for a cell that keeps its shape, so it leaves out any part from a piezoelectric strain.", "The values leave out spin–orbit coupling.", "The remaining notes are on the crystal's structure and ground state.", "r²SCAN+rVV10 puts Cu's and Ag's filled d levels too high, so such a compound's gap is typically 0.6 to 1.1 eV too narrow, and can close."], "caution": "Some of these results are doubtful; see the notes after them.", "structure": {"cell": {"a": 6.08, "c": 11.983}, "sites": [["Ag", "1a", 0, 0, 0], ["In", "1b", 0.5, 0.5, 0.5], ["In", "4m", 0, 0.5, 0.2634], ["Te", "4n", 0.2735, 0.2735, 0.1215], ["Se", "4n", 0.2318, 0.2318, 0.6023]], "relaxed_in": "r²SCAN+rVV10", "starting_structure": "a calculated one, made by putting other elements into a structure from the Materials Project or the Crystallography Open Database and relaxing it with the learned potential PET-OMat"}, "values": {"static_permittivity": 12.2, "electronic_permittivity": 8.63, "ionic_permittivity": 3.58, "refractive_index": 2.94, "principal_refractive_indices": [2.921, 2.945, 2.945], "birefringence": 0.024, "reflectance_below_the_gap": 0.242, "electronic_polarisability_Å3_per_formula_unit": 75.9, "static_permittivity_tensor": [[12.7, 0, 0], [0, 12.7, 0], [0, 0, 11.3]], "electronic_permittivity_tensor": [[8.67, 0, 0], [0, 8.67, 0], [0, 0, 8.53]], "born_charges_e": [{"site": "Ag", "mean": 0.95, "tensor": [[0.98, 0, 0], [0, 0.98, 0], [0, 0, 0.88]]}, {"site": "In1", "mean": 2.86, "tensor": [[2.56, 0, 0], [0, 2.56, 0], [0, 0, 3.46]]}, {"site": "In2", "mean": 2.84, "tensor": [[3.22, 0.46, 0], [-0.53, 2.81, 0], [0, 0, 2.5]]}, {"site": "Te", "mean": -1.49, "tensor": [[-1.61, 0.87, -0.23], [0.87, -1.61, -0.23], [0.04, 0.04, -1.27]]}, {"site": "Se", "mean": -2.3, "tensor": [[-2.29, 0.6, 0.31], [0.6, -2.29, 0.31], [0.6, 0.6, -2.32]]}], "infrared_active_frequencies_cm-1": [30, 39, 48, 54, 67, 73, 84, 117, 127, 136, 160, 168, 177, 181, 186, 191, 208], "permittivity_that_each_adds": [0.26, 0.03, 0.08, 0.11, 0.06, 0.19, 0.16, 0.03, 0.27, 0.0, 0.55, 0.33, 0.62, 0.06, 0.08, 0.58, 0.17], "other_optical_frequencies_cm-1": [46, 56, 58, 108, 138, 148, 160, 168, 179, 189, 210], "highest_polar_longitudinal_frequency_cm-1": 214}, "ground_state": {"method": "r²SCAN+rVV10", "program": "dft", "energy_above_hull_meV_per_atom": 11, "magnetic_order": "none"}, "notes_on_the_results": {"notes": ["The least direct gap is only 0.49 eV in r²SCAN+rVV10, whose gaps are usually too narrow, so the electronic permittivity and the figures that grow with it may be too large. In our tests r²SCAN's ε∞ was 7% above measurement in GaAs, but 29% in Cu₂O, whose band edge has d states.", "Of the 3.58 that the ions add to the mean permittivity, 0.62 comes from the vibration at 177 cm⁻¹ (kinetic energy 55% In and 44% Te), 0.58 from that at 191 cm⁻¹ (60% In, 26% Se and 14% Te) and 0.55 from that at 160 cm⁻¹ (63% Se and 35% In). The lowest vibration that adds 0.1 or more is at 30 cm⁻¹ (46% Te, 33% Ag and 15% In), and adds 0.26. The polar vibrations' mean frequency, weighted by what each adds and taken over inverse squares, is 81 cm⁻¹.", "The lowest optical vibration's kinetic energy is 46% Te, 33% Ag and 15% In, and the highest one's 51% In, 39% Se and 10% Te."]}, "run_times": {"this_property": ["r²SCAN+rVV10 finite-difference Γ-point phonons with their ground state (14 atoms, 100 k-points): 3.3 min on 16 vCPUs (AMD EPYC).", "r²SCAN DFPT permittivity and Born charges with their ground state (14 atoms, 100 k-points, further k-points of its own for the field's response): 1.8 min on 16 vCPUs (AMD EPYC).", "Together these used 80 vCPU-minutes."]}}